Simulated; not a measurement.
{"formula": "RbNa2Ge2Br7", "space_group": "Imm2", "property": "refractive index and optical absorption", "method": {"name": "r²SCAN+rVV10 by independent particles, moved to HSE06's gap, without excitons, local fields, phonons or spin–orbit coupling", "program": "dft", "known_error": "In our tests on 54 crystals with direct gaps over 1.2 eV, it missed the refractive index measured below the gap by 3% on average, while Abbe numbers were about a quarter too high, and absorption near the edge was often only half the measured."}, "notes": ["The onsets share the error of HSE06's gap. In our tests on 31 oxides and halides of Zn, Cd, Ga, In, Ge, Sn or Sb, HSE06's gap was nearly always narrower than the measured one, by 0.55 eV on average.", "Coordinates of k are in the reciprocal axes of the conventional cell.", "The remaining notes are on the crystal's structure and ground state.", "The gap of a halide in r²SCAN+rVV10 is typically 25 to 35% too narrow, by our tests."], "values": {"refractive_index_at_long_wavelengths": 2.23, "electronic_permittivity": 4.97, "refractive_index_at_589_nm": 2.52, "refractive_index_at_589_nm_by_polarisation": {"along a": 2.91, "along b": 2.36, "along c": 2.3}, "birefringence_at_long_wavelengths": 0.342, "birefringence_at_589_nm": 0.615, "abbe_number": null, "onset_of_direct_absorption_at_1_per_μm_eV": 1.89, "onset_above_band_gap_eV": 0.0, "onset_of_direct_absorption_at_10_per_μm_eV": 2.61, "direct_absorption_at_589_nm_per_μm": 5.2, "efficiency_of_an_ideal_solar_cell_0.5_μm_thick_by_direct_absorption_percent": 25.1}, "structure": {"cell": {"a": 5.624, "b": 22.274, "c": 5.771}, "sites": [["Rb", "2a", 0, 0, 0], ["Na", "4d", 0, 0.2506, 0.5044], ["Ge", "4d", 0, 0.3802, 1.0165], ["Br", "2b", 0, 0.5, 0.9551], ["Br", "4d", 0, 0.1171, 0.4881], ["Br", "4d", 0, 0.2522, 1.005], ["Br", "4d", 0, 0.386, 0.4511]], "relaxed_in": "r²SCAN+rVV10", "starting_structure": "a calculated one from the Alexandria database"}, "ground_state": {"method": "r²SCAN+rVV10", "program": "dft", "energy_above_hull_meV_per_atom": 24, "magnetic_order": "none"}, "notes_on_the_results": {"notes": ["Every transition is moved up by 0.39 eV, which makes the least direct gap 1.89 eV, as in HSE06. That is also its band gap.", "The transition across r²SCAN+rVV10's least direct gap, at the zone-boundary point k = (0.5, 0, 0.5), is allowed: its Kane energy 2|p|²/m is 4.18 eV, as a mean over polarisations (13 along a, 0.00 along b and 0.02 along c).", "Some polarisation reaches 1 per μm at 1.89 eV, and at 2.79 eV all of them do, a spread of 0.90 eV. By axis, it is first reached at 1.89 eV along a, 2.79 eV along b and 2.30 eV along c.", "Up to 9 eV, the mean ε₂, smoothed by 0.1 eV, has peaks of 3.1 at 2.8 eV, 4.7 at 3.6 eV, 4.5 at 4.5 eV and 3.6 at 5.4 eV.", "Light of 589 nm lies above the direct gap, so the index there is the real part of a complex one, which we haven't tested and which can change fast with the wavelength. The mean index doesn't rise from 656 nm to 486, where it is 2.68 and 2.59, so it has no Abbe number.", "The mean indices, the absorption, its onsets and the efficiency are from n and k averaged over the three principal polarisations, whose permittivities are the eigenvalues of the complex tensor. The electronic permittivity is the mean of those eigenvalues in the static limit, and so needn't be the mean index squared. At 589 nm the three polarisations have indices of 2.30, 2.36 and 2.91, and coefficients 4πk/λ of 0.05, 0.04 and 16 per μm. Where the polarisations differ much, a real film or powder can be far from their mean, depending on its grains' size and orientation.", "Sunlight (AM1.5G) offers 17.2 mA/cm² above the band gap of 1.89 eV, of which a film 500 nm thick on a mirror, with no reflection at its front, absorbs 17.1. With only the radiative loss of a perfect absorber with that gap, a film's efficiency would be 25.1%."]}, "run_times": {"this_property": ["HSE06 single point with band energies (12 atoms, 64 k-points, bands at 2 k-points): 20 s on 16 vCPUs (AMD EPYC).", "r²SCAN+rVV10 single point with independent-particle optics (12 atoms, 48 k-points, 24-point k-mesh for the optics, 116 bands, k·p interpolation between the k-points): 40 s on 4 vCPUs (AMD EPYC).", "r²SCAN+rVV10 single point with independent-particle optics (12 atoms, 48 k-points, 1 k-point for the optics, 20 empty bands): 40 s on 4 vCPUs (AMD EPYC).", "Together these used 11 vCPU-minutes."]}}